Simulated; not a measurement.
{"material": "amorphous SiO₂/largely crystalline HfO₂ with an oxide layer of 75% Y and 25% Sr", "family": "dipole layers between amorphous silica and largely crystalline hafnia", "design": {"dopant": "Sr", "codopant": "Y", "share": 75}, "added_cations_1e14_per_cm2": {"Sr": 1.81, "Y": 5.44}, "method": "Learned potentials made this structure. NEP89 quenched the two films, and PET-MAD relaxed them, and then, with every mass set to 25 u, melted the middle of the stack at 5000 K, held it at 3200 K for 4.5 ps, cooled it to 1400 K in 9 ps and then to 100 K, and relaxed it. r²SCAN at 500 eV (PAW, Γ point, dipole correction) then relaxed it for up to 12 steps, towards 0.12 eV/Å. Atoms tagged 0 stayed where the potentials put them, and those tagged 2 moved as one body. The undoped stacks' and crystalline oxides' values were calculated beforehand in the DFT code, with the same PAW files. A threshold shift is the vacuum step of a blank, which is the same stack with a layer of HfO₂, less this stack's.", "check_against_measurements": "This method missed its check: for six elements, differences between mean shifts were 0.32 V off, where 0.25 was allowed and predicting no change gives 0.44. That supports a large change's direction, and not its size. The other quantities are unchecked. Measured with Sr alone, in other stacks: the most negative of five caps of unknown dose (Kirsch et al., Applied Physics Letters, 2008), whose shifts were 0.25 to 0.6 V in size (Sivasubramani et al., VLSI Symposium 2007). Measured with Y alone, in other stacks: −0.14 V for 0.1 nm of its oxide, and −0.22 V for 0.7 nm (Zheng et al., IEEE Transactions on Electron Devices, 2022).", "limits": "There is no silicon channel, gate metal or fixed charge, and the layer was put at the interface by hand. The potentials have no explicit long-range electrostatics. PET-MAD's energies favour large dipoles more than r²SCAN's do, so it probably exaggerates differences between layers. The slab's free faces can set its gap. The melt's height is fixed by an assumed volume for each oxide, which the added thickness mostly repeats.", "note": "This is one small glass. Its step scatters from glass to glass by 0.6 to 1.2 V, depending on the layer, so only the mean of many is a prediction. A state's shares are as the DFT code divides it among the atoms, and another division would give other shares.", "zero_of_the_shifts": "The blank only adds HfO₂ to HfO₂, which should shift nothing, yet its vacuum step lies 0.26 ± 0.05 V from that of the stack with no layer, for an unknown cause. So the zero of these shifts is unsure by about that much, and those from the blank were mostly more negative than the measured ones.", "threshold_shift_of_all_cells_V": {"mean": -0.587, "standard_error": 0.08, "cells": 128, "mean_from_the_stack_with_no_layer": -0.322}, "r2SCAN": {"vacuum_step_hafnia_less_silica_eV": 0.209, "slab_gap_eV": 3.928, "highest_filled_state_shares": {"Si": 0.0, "O": 0.95, "Hf": 0.04, "Y": 0.01, "Sr": 0.01}, "lowest_empty_state_shares": {"Si": 0.12, "O": 0.66, "Hf": 0.03, "Y": 0.15, "Sr": 0.04}, "threshold_shift_V": -1.814, "largest_force_left_eV_per_angstrom": 0.085, "dopants": {"Sr": {"effective_coordination_number": 5.76, "oxygen_bond_angstrom": 2.552, "share_of_its_oxygens_on_Si": 0.23, "share_of_its_oxygens_on_Hf": 0.92}, "Y": {"effective_coordination_number": 4.83, "oxygen_bond_angstrom": 2.249, "share_of_its_oxygens_on_Si": 0.65, "share_of_its_oxygens_on_Hf": 0.39}}, "Si_O_Si_bridges": 41, "oxygens_on_one_Si": 14, "O_O_bonds": 0}, "structure_from_the_learned_potentials": {"cell_angstrom": [10.5, 10.5, 30.0], "elements": "Si Si O O Si O O Si O Si Si Si O O O O Si Si O O O O Si O O O O O Si O Si O O O O O Si O Si O Si O O O O O O O O O Si O Si Si Si Si O Si O O O O O Si Si O O O O O O Si O Hf O Hf O O O O O O O O O Hf O Hf Hf O O O O O O Hf Hf O Hf Hf O O O O O O Hf Hf O Hf Hf Hf O O Hf O Hf O O Hf O Hf O O Hf Hf O Hf O O O O O O Hf O O O O Hf O Hf O O O O O O O O Y O O Sr Sr O Y O Y Y Y O Y", "tags": "0110000100011010001011010101101001010110101110000001011100011110110101012221211111212112122112121111211222211121222122222222121122211122112211111111111111111111111", "positions_angstrom": [[4.136, 7.156, 6.672], [8.626, 8.509, 14.106], [7.572, 1.969, 10.881], [8.192, 3.64, 8.99], [0.783, 10.255, 6.324], [3.46, 0.611, 9.356], [5.888, 6.121, 8.89], [3.822, 6.415, 12.045], [10.328, 5.417, 8.269], [1.398, 2.364, 6.817], [1.23, 7.497, 6.243], [9.18, 5.702, 15.262], [7.506, 7.518, 11.111], [1.045, 3.868, 6.393], [2.608, 2.801, 10.454], [9.166, 0.664, 9.189], [3.33, 0.616, 7.748], [4.938, 7.411, 9.287], [0.622, 1.898, 15.158], [4.761, 0.127, 7.209], [5.878, 0.643, 12.32], [4.51, 6.222, 13.463], [5.347, 4.935, 7.868], [2.945, 0.714, 12.105], [4.253, 4.158, 8.778], [9.397, 7.248, 14.807], [7.31, 9.97, 7.425], [1.262, 6.132, 10.161], [9.062, 7.644, 11.364], [4.71, 5.647, 6.553], [8.476, 3.256, 10.503], [0.608, 2.029, 8.198], [0.932, 1.259, 5.688], [9.212, 8.817, 12.558], [3.703, 7.352, 8.231], [3.801, 5.036, 11.204], [5.804, 9.42, 7.493], [5.131, 2.781, 10.885], [2.188, 2.21, 15.352], [8.168, 1.87, 7.043], [10.47, 1.516, 9.567], [9.794, 10.191, 6.92], [8.845, 9.755, 15.097], [7.041, 8.239, 13.859], [2.248, 6.769, 12.443], [0.265, 6.257, 5.8], [1.03, 7.616, 7.872], [5.348, 8.243, 6.425], [2.071, 10.156, 7.342], [5.714, 8.797, 8.997], [7.937, 3.423, 7.417], [10.043, 2.743, 10.568], [8.584, 0.428, 7.667], [2.63, 1.154, 10.633], [3.955, 3.721, 10.314], [0.987, 5.922, 11.749], [6.418, 3.913, 7.24], [10.377, 4.962, 6.706], [2.784, 7.264, 5.815], [4.514, 7.476, 10.902], [10.004, 6.48, 12.046], [8.196, 4.414, 11.572], [2.961, 0.866, 15.817], [0.256, 6.779, 9.037], [6.268, 2.114, 11.823], [1.144, 4.514, 12.506], [2.973, 2.084, 7.119], [9.753, 7.77, 9.842], [0.846, 8.879, 5.473], [2.726, 2.727, 13.901], [8.918, 4.305, 6.462], [8.051, 3.841, 13.138], [3.616, 0.37, 24.463], [10.235, 7.367, 23.0], [6.102, 2.118, 22.7], [3.418, 7.201, 17.897], [6.099, 5.617, 22.707], [2.169, 3.148, 20.171], [10.263, 4.033, 20.844], [8.472, 5.46, 16.728], [4.928, 7.358, 20.932], [3.833, 1.843, 18.401], [0.85, 9.116, 22.707], [3.626, 9.178, 19.132], [0.848, 5.618, 22.713], [2.456, 3.591, 18.222], [3.323, 6.346, 16.078], [2.322, 2.118, 24.092], [0.294, 2.073, 20.02], [8.864, 3.866, 24.468], [8.825, 2.123, 22.504], [0.119, 4.949, 15.285], [9.965, 0.313, 20.795], [3.578, 2.125, 22.508], [6.025, 10.18, 18.283], [10.235, 3.867, 22.997], [3.685, 1.809, 20.442], [0.947, 2.011, 18.053], [4.296, 0.067, 17.327], [0.353, 5.839, 19.87], [6.1, 9.116, 22.704], [9.137, 2.541, 19.052], [0.822, 4.755, 18.258], [3.576, 9.115, 22.511], [3.613, 3.867, 24.466], [8.822, 5.616, 22.511], [2.321, 5.616, 24.096], [9.367, 9.028, 19.856], [5.117, 0.356, 20.863], [1.963, 8.99, 20.403], [2.321, 9.116, 24.095], [5.586, 9.057, 19.966], [8.864, 0.37, 24.458], [8.862, 7.367, 24.47], [7.57, 9.116, 24.092], [3.701, 8.798, 16.603], [10.238, 0.368, 22.991], [6.423, 3.866, 24.517], [3.573, 5.616, 22.51], [7.572, 2.118, 24.088], [3.612, 7.366, 24.465], [4.988, 0.368, 22.993], [6.425, 0.369, 24.518], [1.173, 3.866, 24.524], [5.077, 5.55, 20.022], [7.57, 5.616, 24.095], [5.319, 7.172, 18.475], [7.495, 10.237, 16.649], [1.175, 0.368, 24.518], [1.172, 7.369, 24.527], [6.422, 7.368, 24.52], [8.842, 9.609, 18.029], [2.16, 0.527, 20.595], [9.422, 6.848, 18.929], [4.984, 3.867, 22.992], [8.824, 9.113, 22.509], [5.012, 3.662, 20.816], [0.15, 7.677, 20.936], [0.85, 2.119, 22.704], [4.985, 7.365, 22.994], [5.595, 0.176, 15.768], [7.552, 6.835, 18.099], [0.756, 9.307, 18.94], [6.88, 5.279, 19.311], [4.51, 9.024, 13.488], [3.77, 5.096, 18.58], [2.541, 3.541, 16.206], [2.126, 6.973, 19.509], [6.956, 8.015, 16.584], [9.21, 2.772, 13.332], [2.292, 5.152, 14.621], [1.035, 0.735, 10.486], [8.095, 5.035, 14.205], [7.631, 3.322, 20.62], [0.271, 10.356, 16.725], [6.576, 3.083, 13.102], [6.136, 8.924, 12.015], [8.403, 1.471, 16.588], [9.67, 3.137, 17.022], [5.15, 7.739, 15.103], [0.689, 2.419, 12.8], [7.429, 8.283, 19.816], [4.271, 0.559, 13.879]]}, "structure_after_r2SCAN": {"cell_angstrom": [10.5, 10.5, 30.0], "elements": "Si Si O O Si O O Si O Si Si Si O O O O Si Si O O O O Si O O O O O Si O Si O O O O O Si O Si O Si O O O O O O O O O Si O Si Si Si Si O Si O O O O O Si Si O O O O O O Si O Hf O Hf O O O O O O O O O Hf O Hf Hf O O O O O O Hf Hf O Hf Hf O O O O O O Hf Hf O Hf Hf Hf O O Hf O Hf O O Hf O Hf O O Hf Hf O Hf O O O O O O Hf O O O O Hf O Hf O O O O O O O O Y O O Sr Sr O Y O Y Y Y O Y", "tags": "0110000100011010001011010101101001010110101110000001011100011110110101012221211111212112122112121111211222211121222122222222121122211122112211111111111111111111111", "positions_angstrom": [[4.136, 7.156, 6.672], [8.729, 8.854, 13.911], [7.614, 2.092, 10.985], [8.192, 3.64, 8.99], [0.783, 10.255, 6.324], [3.46, 0.611, 9.356], [5.888, 6.121, 8.89], [3.829, 6.502, 12.019], [10.328, 5.417, 8.269], [1.398, 2.364, 6.817], [1.23, 7.497, 6.243], [9.269, 6.113, 15.159], [7.503, 7.662, 11.062], [1.045, 3.868, 6.393], [2.661, 2.788, 10.531], [9.166, 0.664, 9.189], [3.33, 0.616, 7.748], [4.938, 7.411, 9.287], [0.782, 2.396, 15.134], [4.761, 0.127, 7.209], [5.904, 0.856, 12.431], [4.464, 6.295, 13.458], [5.347, 4.935, 7.868], [3.058, 0.526, 12.025], [4.253, 4.158, 8.778], [9.539, 7.624, 14.624], [7.31, 9.97, 7.425], [1.264, 6.169, 10.155], [9.065, 7.788, 11.278], [4.71, 5.647, 6.553], [8.522, 3.34, 10.516], [0.608, 2.029, 8.198], [0.932, 1.259, 5.688], [9.286, 9.055, 12.338], [3.703, 7.352, 8.231], [3.734, 5.137, 11.154], [5.804, 9.42, 7.493], [5.202, 2.958, 10.943], [2.388, 2.534, 15.245], [8.168, 1.87, 7.043], [10.474, 1.523, 9.579], [9.794, 10.191, 6.92], [8.968, 10.158, 14.811], [7.156, 8.515, 13.688], [2.269, 6.975, 12.382], [0.265, 6.257, 5.8], [1.03, 7.616, 7.872], [5.348, 8.243, 6.425], [2.071, 10.156, 7.342], [5.714, 8.797, 8.997], [7.937, 3.423, 7.417], [10.076, 2.782, 10.555], [8.584, 0.428, 7.667], [2.649, 1.124, 10.652], [3.961, 3.775, 10.343], [1.003, 6.088, 11.753], [6.418, 3.913, 7.24], [10.377, 4.962, 6.706], [2.784, 7.264, 5.815], [4.539, 7.529, 10.884], [10.027, 6.664, 12.015], [8.309, 4.572, 11.515], [3.015, 1.174, 15.871], [0.256, 6.779, 9.037], [6.314, 2.316, 11.93], [1.208, 4.718, 12.552], [2.973, 2.084, 7.119], [9.732, 7.798, 9.751], [0.846, 8.879, 5.473], [2.884, 2.588, 13.709], [8.918, 4.305, 6.462], [8.14, 4.115, 13.124], [4.014, 0.929, 24.287], [10.634, 7.927, 22.824], [6.5, 2.678, 22.524], [3.723, 7.754, 17.828], [6.498, 6.177, 22.531], [2.561, 3.739, 19.942], [10.67, 4.567, 20.664], [8.581, 6.008, 16.626], [5.265, 7.91, 20.772], [4.212, 2.411, 18.21], [1.249, 9.676, 22.531], [3.927, 9.727, 18.97], [1.247, 6.178, 22.537], [2.825, 4.15, 17.993], [3.426, 6.83, 16.039], [2.721, 2.678, 23.916], [0.71, 2.606, 19.864], [9.263, 4.426, 24.292], [9.224, 2.683, 22.328], [0.196, 5.345, 15.234], [10.391, 0.794, 20.605], [3.977, 2.684, 22.332], [6.334, 10.663, 18.135], [10.634, 4.427, 22.821], [4.091, 2.43, 20.259], [1.299, 2.591, 17.888], [4.564, 0.55, 17.237], [0.73, 6.373, 19.71], [6.499, 9.676, 22.528], [9.504, 3.031, 18.937], [1.233, 5.358, 18.064], [3.975, 9.675, 22.335], [4.012, 4.427, 24.29], [9.221, 6.176, 22.335], [2.72, 6.176, 23.92], [9.68, 9.492, 19.72], [5.468, 0.939, 20.687], [2.235, 9.623, 20.241], [2.72, 9.676, 23.919], [5.904, 9.617, 19.863], [9.263, 0.93, 24.282], [9.261, 7.927, 24.294], [7.969, 9.676, 23.916], [4.065, 9.246, 16.421], [10.637, 0.928, 22.815], [6.822, 4.426, 24.342], [3.972, 6.176, 22.334], [7.971, 2.678, 23.912], [4.012, 7.926, 24.289], [5.387, 0.928, 22.817], [6.824, 0.929, 24.342], [1.572, 4.426, 24.348], [5.448, 6.112, 19.872], [7.969, 6.176, 23.919], [5.651, 7.738, 18.332], [7.682, 10.608, 16.454], [1.574, 0.928, 24.342], [1.571, 7.929, 24.351], [6.821, 7.928, 24.344], [9.021, 9.676, 17.763], [2.524, 1.141, 20.378], [9.754, 7.332, 18.831], [5.383, 4.427, 22.816], [9.223, 9.673, 22.334], [5.393, 4.208, 20.634], [0.482, 8.245, 20.768], [1.249, 2.679, 22.528], [5.384, 7.925, 22.818], [5.796, 0.717, 15.642], [7.878, 7.505, 17.958], [1.044, 9.84, 18.731], [7.256, 5.918, 19.198], [4.611, 9.091, 13.403], [4.13, 5.654, 18.423], [2.859, 3.938, 15.915], [2.471, 7.561, 19.426], [7.129, 8.484, 16.336], [9.277, 3.04, 13.386], [2.345, 5.705, 14.651], [1.047, 0.752, 10.484], [8.2, 5.377, 14.12], [8.057, 3.968, 20.467], [0.424, 10.756, 16.562], [6.663, 3.373, 13.119], [6.142, 9.146, 11.9], [8.814, 1.723, 16.565], [9.955, 3.522, 16.888], [5.351, 7.918, 15.02], [0.746, 2.656, 12.811], [7.737, 8.854, 19.79], [4.239, 0.619, 13.897]]}, "run_times": ["melt and quench of 2 cells with the learned potential PET-MAD, 64 runs (163 atoms): 2,223 to 6,086 s each on 4 vCPUs (AMD EPYC, Intel Xeon).", "r²SCAN relaxation, 128 runs (163 atoms): 107 to 1,267 s each on 16 vCPUs (AMD EPYC, Intel Xeon).", "HSE06 single point, 4 runs (163 atoms): 440 to 743 s each on 16 vCPUs (AMD EPYC)."]}